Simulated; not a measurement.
{"formula": "In10SnS14", "space_group": "Pm", "property": "band gap under pressure", "method": {"name": "r²SCAN, from cells of slightly less and more volume with the shape and atoms relaxed, at 0 K", "program": "dft", "known_error": "In our tests of r²SCAN on nine mostly stiff crystals without moments, the gap's dE/d ln V was on average 1.0 eV from the measured one and its dE/dP 7 meV per GPa, though a soft crystal's error per GPa can be many times that."}, "notes": ["The slopes leave out spin–orbit coupling, which can change them.", "The remaining notes are on the crystal's structure and ground state.", "The gap in r²SCAN is typically 20 to 30% too narrow, by our tests."], "caution": "Some of these results are doubtful; see the notes after them.", "values": {"gap_slope_with_pressure_meV_per_GPa": null, "gap_slope_with_log_volume_eV": null, "least_direct_gap_slope_with_log_volume_eV": 1.94, "hydrostatic_bulk_modulus_GPa": 39.2}, "structure": {"cell": {"a": 9.095, "b": 3.908, "c": 17.085, "beta": 101}, "sites": [["In", "1a", 0, 0, 0], ["In", "1a", -0.016, 0, 0.4886], ["In", "1a", 0.2064, 0, 0.9001], ["In", "1a", 0.3792, 0, 0.1496], ["In", "1a", 0.6779, 0, 0.6202], ["In", "1b", 0.0388, 0.5, 0.6953], ["In", "1b", 0.0978, 0.5, 0.238], ["In", "1b", 0.3504, 0.5, 0.5504], ["In", "1b", 0.6566, 0.5, 0.0471], ["In", "1b", 0.8253, 0.5, 0.2904], ["Sn", "1a", 0.6437, 0, 0.8233], ["S", "1a", 0.1682, 0, 0.6263], ["S", "1a", 0.2742, 0, 0.277], ["S", "1a", 0.4556, 0, 0.0052], ["S", "1a", 0.4779, 0, 0.4972], ["S", "1a", 0.7612, 0, 0.3713], ["S", "1a", 0.8379, 0, 0.1011], ["S", "1a", 0.8843, 0, 0.7513], ["S", "1b", 0.1238, 0.5, 0.4402], ["S", "1b", 0.1702, 0.5, 0.0963], ["S", "1b", 0.2582, 0.5, 0.8172], ["S", "1b", 0.5413, 0.5, 0.6838], ["S", "1b", 0.5716, 0.5, 0.1855], ["S", "1b", 0.7851, 0.5, 0.9212], ["S", "1b", 0.8375, 0.5, 0.5658]], "relaxed_in": "r²SCAN", "starting_structure": "a calculated one from the Materials Project"}, "ground_state": {"method": "r²SCAN", "program": "dft", "energy_above_hull_meV_per_atom": 25, "band_gap_eV": 1.27, "band_gap_with_spin_orbit_eV": 1.26, "magnetic_order": "none"}, "notes_on_the_results": {"notes": ["With 2% less and more volume (steps of 0.02 in ln V), and the shape and atoms relaxed, the pressure changes by +0.86 and −0.71 GPa, which is a bulk modulus of 39.2 GPa. Each 1% of volume changes a by 0.32%, b by 0.26% and c by 0.44%, and the angles too.", "The r²SCAN gap changes by −56 meV when squeezed and by +70 meV when stretched. Those make no single slope, as the bottom of the conduction bands moves to another k-point when stretched. The squeezed side alone gives a dE/d ln V of 2.82 eV and the stretched side 3.50, and neither counts as a result.", "The least direct gap changes by −36 meV when squeezed and by +41 meV when stretched, so its dE/d ln V is 1.94 eV and its dE/dP is −49.6 meV per GPa.", "Its elastic constants didn't settle whether the structure is mechanically stable, and these results are for it with its symmetry kept.", "The remaining notes are on the crystal's structure and ground state.", "The crystal's relaxation moved far from the starting structure."]}, "run_times": {"this_property": ["r²SCAN relaxation in a fixed cell, 7 runs (25 atoms, 80 k-points): from 98 s (4 steps) to 3.1 min (8 steps) on 16 vCPUs (Intel Xeon), summing to 16 min.", "r²SCAN single point with band energies, 3 runs (25 atoms, 16 k-points, bands at 46 k-points): 23 to 33 s each on 16 vCPUs (Intel Xeon), summing to 84 s.", "Together these used 4.6 vCPU-hours."]}}